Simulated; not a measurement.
{"material": "amorphous Si₀.₅Ti₀.₅O₁.₇₁N₀.₁₉ on 4H-SiC", "family": "amorphous insulators on GaN and silicon carbide", "design": {"channel": "4H-SiC", "host": "Ti", "guest": "Si", "share": 0.5, "nitrogen": 0.1}, "what": "one cell of amorphous Si₀.₅Ti₀.₅O₁.₇₁N₀.₁₉", "formula": "Ti19N8O64Si19", "method": "Quenched from the melt with the learned potential PET-MAD, which also gave the vibrations, and relaxed with its cell in r²SCAN (our DFT code). The gap with vibrations is from one snapshot, so its difference from the gap at rest is noisy. A gap is at Γ. It passes over one filled level for every 20 anions, and up to as many empty ones that are spread over fewer than ten atoms. The optical permittivity is from r²SCAN in VASP.", "check_against_measurements": {"summary": "Barriers for holes were compared with 18 photoemission values from three groups, mostly of simple oxides on GaN. A change of insulator within one group's values was 0.63 eV off, against 1.03 eV for predicting no change, but among the metal oxides alone it was hardly better than predicting no change. Barriers for electrons failed the same check (1.6 eV off, no better than no change), and oxynitrides, the interface's own dipole and the other properties are unchecked.", "properties": {"barrier for holes": {"bar": "missed, with an error in a change of 0.63 eV, where 0.5 was allowed and predicting no change gives 1.03", "least_change_taken_as_resolved": "0.65 eV"}}, "failed": {"barrier for electrons": "an error in a change of 1.63 eV, against a bar of 0.50 and 1.60 for predicting no change"}}, "known_limit": "Against 12 measured cases on GaN and SiC, ten of this method's conduction edges were within about 0.8 eV, as often high as low. MgO's was about 3 eV too low, and that of an oxide of Al and Ti 1.5 eV too high. So a change in the barrier for electrons between insulators was no better than predicting none.", "caveats": ["By our own rule, a cell is partly crystallised if its cations' strongest Bragg peak is over half a perfect crystal's. Glassy ones have 0.15 to 0.4 of it, and some lie between.", "The hybrid's gaps of these glasses can miss those of real films by about 2 eV either way. Silica's is 9.9 eV against a measured 8.9 (Afanas'ev and Stesmans, 2000), and MgO's barriers on GaN are 2.3 eV for holes and 0.1 for electrons, against a measured 1.2 and 2.8 (Supardan and colleagues, 2019)."], "quench_ps": 13.8, "partly_crystallised": false, "density_g_cm3": 2.636, "optical_permittivity_zz": 3.348, "gap_ev": {"r2scan": 3.16, "hse06": 4.057, "dielectric_dependent_pbe0": 5.268, "dielectric_dependent_pbe0_with_vibrations": 5.338}, "cations": {"Si": {"anions_around": 4.0, "median_bond_angstrom": 1.632}, "Ti": {"anions_around": 4.789, "median_bond_angstrom": 1.869}}, "largest_force_left_ev_angstrom": 0.055, "structure_from_learned_potential": {"lattice_angstrom": [[11.678, 0.0, 0.0], [0.0, 11.678, 0.0], [0.0, 0.0, 11.678]], "sites_fractional": [["Si", 0.3317, 0.0363, 0.8021], ["O", 0.8205, 0.4566, 0.7984], ["O", 0.1158, 0.4622, 0.6147], ["Ti", 0.9799, 0.3658, 0.313], ["O", 0.8644, 0.237, 0.331], ["Ti", 0.515, 0.0374, 0.3798], ["O", 0.4305, 0.1077, 0.4897], ["O", 0.1712, 0.8706, 0.3584], ["O", 0.5154, 0.493, 0.0888], ["O", 0.8285, 0.0154, 0.2726], ["O", 0.6279, 0.3112, 0.0195], ["O", 0.4011, 0.8329, 0.0483], ["O", 0.3396, 0.6256, 0.6596], ["Ti", 0.1104, 0.4044, 0.7831], ["O", 0.6235, 0.1022, 0.6757], ["Si", 0.3294, 0.718, 0.0092], ["O", 0.4395, 0.9499, 0.794], ["Ti", 0.5469, 0.8175, 0.1054], ["O", 0.6183, 0.1496, 0.351], ["O", 0.4018, 0.6235, 0.9385], ["Ti", 0.1599, 0.9189, 0.0034], ["O", 0.2276, 0.0098, 0.1662], ["O", 0.5833, 0.5096, 0.8786], ["Ti", 0.1186, 0.3468, 0.5111], ["O", 0.6384, 0.9674, 0.494], ["Si", 0.3736, 0.3302, 0.2761], ["N", 0.0168, 0.3881, 0.9165], ["Si", 0.3269, 0.1164, 0.1751], ["O", 0.8149, 0.5271, 0.0164], ["Ti", 0.4562, 0.7267, 0.64], ["O", 0.7483, 0.8083, 0.3198], ["N", 0.334, 0.7053, 0.3576], ["O", 0.1898, 0.5306, 0.8011], ["Ti", 0.3085, 0.2511, 0.93], ["Ti", 0.6636, 0.8117, 0.453], ["O", 0.3759, 0.8338, 0.5517], ["Si", 0.96, 0.8194, 0.0827], ["Si", 0.0864, 0.7444, 0.8766], ["O", 0.4203, 0.3207, 0.4061], ["O", 0.0554, 0.0633, 0.3], ["O", 0.0657, 0.8811, 0.1585], ["O", 0.7575, 0.694, 0.8318], ["Si", 0.0232, 0.5975, 0.2185], ["N", 0.2052, 0.2745, 0.7857], ["O", 0.6753, 0.3784, 0.2305], ["Ti", 0.5784, 0.0348, 0.8157], ["Si", 0.1311, 0.957, 0.2588], ["O", 0.2875, 0.2649, 0.5691], ["O", 0.6327, 0.9307, 0.1739], ["O", 0.1639, 0.2355, 0.0038], ["Si", 0.4675, 0.5015, 0.9535], ["Si", 0.4178, 0.2426, 0.518], ["O", 0.5053, 0.8732, 0.3611], ["Si", 0.5768, 0.3747, 0.1308], ["O", 0.9643, 0.3375, 0.4802], ["N", 0.6831, 0.9201, 0.78], ["Si", 0.6549, 0.7875, 0.8356], ["O", 0.9803, 0.0933, 0.0705], ["N", 0.8396, 0.2442, 0.934], ["O", 0.2922, 0.6508, 0.1259], ["O", 0.1594, 0.6888, 0.5152], ["Ti", 0.9334, 0.1199, 0.2119], ["Ti", 0.7351, 0.5503, 0.8861], ["O", 0.9146, 0.2767, 0.7143], ["O", 0.9577, 0.6896, 0.1346], ["O", 0.0902, 0.2013, 0.5895], ["O", 0.9397, 0.5147, 0.2968], ["O", 0.1305, 0.3734, 0.3596], ["Ti", 0.897, 0.2113, 0.5759], ["Si", 0.1919, 0.7316, 0.3887], ["N", 0.2105, 0.7729, 0.9517], ["O", 0.4781, 0.2986, 0.1904], ["O", 0.835, 0.8673, 0.1091], ["O", 0.755, 0.1714, 0.1348], ["O", 0.3849, 0.3903, 0.9369], ["Ti", 0.7193, 0.2341, 0.2755], ["O", 0.2588, 0.0648, 0.685], ["Si", 0.7615, 0.9064, 0.2215], ["Si", 0.8195, 0.3169, 0.8111], ["O", 0.9851, 0.2868, 0.1696], ["Si", 0.6425, 0.2386, 0.6451], ["N", 0.544, 0.7051, 0.5011], ["Si", 0.718, 0.204, 0.0012], ["O", 0.4001, 0.1553, 0.8329], ["O", 0.07, 0.5087, 0.1233], ["O", 0.6879, 0.291, 0.7638], ["O", 0.3629, 0.153, 0.0491], ["Ti", 0.9732, 0.5175, 0.9966], ["O", 0.0095, 0.6335, 0.9037], ["O", 0.6195, 0.7928, 0.9718], ["Ti", 0.0118, 0.2506, 0.0138], ["O", 0.6416, 0.1033, 0.9412], ["O", 0.1165, 0.7419, 0.7414], ["O", 0.5222, 0.6935, 0.1956], ["N", 0.0148, 0.855, 0.9501], ["Ti", 0.3902, 0.6115, 0.2345], ["O", 0.8619, 0.0615, 0.601], ["O", 0.2338, 0.0054, 0.8973], ["Si", 0.4322, 0.7799, 0.4344], ["O", 0.3435, 0.4634, 0.2621], ["O", 0.1119, 0.6634, 0.298], ["Si", 0.2088, 0.1928, 0.6677], ["O", 0.4239, 0.0574, 0.2545], ["O", 0.2811, 0.2287, 0.2477], ["O", 0.7454, 0.2533, 0.5524], ["Ti", 0.7362, 0.9658, 0.6245], ["O", 0.7644, 0.8213, 0.5731], ["O", 0.5489, 0.7359, 0.7622], ["Ti", 0.186, 0.6221, 0.6616], ["O", 0.5195, 0.2859, 0.6023]]}, "structure_after_r2scan": {"lattice_angstrom": [[11.483, -0.307, -0.077], [-0.307, 11.916, 0.278], [-0.077, 0.278, 11.889]], "sites_fractional": [["Si", 0.3335, 0.0461, 0.8103], ["O", 0.8256, 0.4632, 0.8039], ["O", 0.1245, 0.459, 0.5953], ["Ti", 0.9878, 0.3578, 0.3079], ["O", 0.8682, 0.2273, 0.3252], ["Ti", 0.5131, 0.0436, 0.393], ["O", 0.4255, 0.1097, 0.4963], ["O", 0.1679, 0.8623, 0.3518], ["O", 0.5358, 0.4913, 0.08], ["O", 0.8171, 0.012, 0.271], ["O", 0.6232, 0.3058, 0.017], ["O", 0.3839, 0.8277, 0.0456], ["O", 0.3282, 0.6312, 0.6618], ["Ti", 0.0912, 0.3902, 0.7778], ["O", 0.6336, 0.1062, 0.6776], ["Si", 0.3231, 0.7043, 0.0068], ["O", 0.4428, 0.9675, 0.7974], ["Ti", 0.5382, 0.8144, 0.0952], ["O", 0.6233, 0.1543, 0.3666], ["O", 0.4063, 0.621, 0.947], ["Ti", 0.1796, 0.8936, 0.0047], ["O", 0.2371, 0.0115, 0.1727], ["O", 0.5793, 0.5133, 0.8686], ["Ti", 0.1332, 0.3479, 0.5063], ["O", 0.6354, 0.9697, 0.505], ["Si", 0.3805, 0.3313, 0.2764], ["N", 0.0255, 0.3843, 0.921], ["Si", 0.3332, 0.1224, 0.1803], ["O", 0.8066, 0.5175, 0.0147], ["Ti", 0.4503, 0.7302, 0.6375], ["O", 0.7396, 0.8084, 0.3226], ["N", 0.3303, 0.7059, 0.3589], ["O", 0.1569, 0.5296, 0.7837], ["Ti", 0.3074, 0.2536, 0.9354], ["Ti", 0.665, 0.822, 0.458], ["O", 0.3737, 0.835, 0.5458], ["Si", 0.9602, 0.8155, 0.083], ["Si", 0.077, 0.738, 0.8702], ["O", 0.4203, 0.3199, 0.4072], ["O", 0.0539, 0.0479, 0.2937], ["O", 0.0751, 0.8769, 0.1503], ["O", 0.7542, 0.7003, 0.8372], ["Si", 0.0169, 0.5935, 0.2128], ["N", 0.2014, 0.2792, 0.7897], ["O", 0.6961, 0.3749, 0.2175], ["Ti", 0.5928, 0.0336, 0.8146], ["Si", 0.1338, 0.952, 0.2534], ["O", 0.2914, 0.2664, 0.5747], ["O", 0.6298, 0.9204, 0.1612], ["O", 0.1619, 0.222, 0.0044], ["Si", 0.4711, 0.5022, 0.9551], ["Si", 0.4192, 0.2417, 0.5199], ["O", 0.5067, 0.8821, 0.3629], ["Si", 0.5892, 0.3745, 0.1253], ["O", 0.9719, 0.3263, 0.4721], ["N", 0.6926, 0.9226, 0.7798], ["Si", 0.6535, 0.7903, 0.8344], ["O", 0.9628, 0.0935, 0.0754], ["N", 0.8381, 0.2511, 0.938], ["O", 0.2826, 0.6419, 0.1257], ["O", 0.1458, 0.6875, 0.5089], ["Ti", 0.9316, 0.1149, 0.2168], ["Ti", 0.7354, 0.5518, 0.8828], ["O", 0.9274, 0.2984, 0.723], ["O", 0.9477, 0.6893, 0.1406], ["O", 0.0886, 0.2082, 0.6007], ["O", 0.9387, 0.4995, 0.2891], ["O", 0.1398, 0.3757, 0.3539], ["Ti", 0.9077, 0.2227, 0.5863], ["Si", 0.1852, 0.7268, 0.3842], ["N", 0.2088, 0.754, 0.938], ["O", 0.4892, 0.3047, 0.1982], ["O", 0.8397, 0.8672, 0.1149], ["O", 0.7443, 0.1683, 0.1361], ["O", 0.3794, 0.3956, 0.9436], ["Ti", 0.7209, 0.2315, 0.2711], ["O", 0.2538, 0.0736, 0.6976], ["Si", 0.7577, 0.9008, 0.2184], ["Si", 0.8239, 0.3253, 0.8146], ["O", 0.9949, 0.2815, 0.1685], ["Si", 0.6502, 0.242, 0.6457], ["N", 0.5412, 0.7139, 0.5043], ["Si", 0.7136, 0.2045, 0.0032], ["O", 0.3935, 0.1672, 0.8412], ["O", 0.0635, 0.517, 0.1156], ["O", 0.6929, 0.2945, 0.7623], ["O", 0.3697, 0.1621, 0.0556], ["Ti", 0.9673, 0.5061, 0.9904], ["O", 0.9933, 0.6287, 0.901], ["O", 0.6114, 0.7955, 0.9655], ["Ti", 0.0105, 0.2431, 0.0179], ["O", 0.6424, 0.1019, 0.9411], ["O", 0.103, 0.7415, 0.7362], ["O", 0.5136, 0.6908, 0.1895], ["N", 0.0222, 0.843, 0.9526], ["Ti", 0.3801, 0.6146, 0.24], ["O", 0.8684, 0.0745, 0.607], ["O", 0.241, 0.9971, 0.9055], ["Si", 0.43, 0.7846, 0.4326], ["O", 0.3543, 0.4621, 0.259], ["O", 0.1108, 0.6548, 0.2927], ["Si", 0.2091, 0.1997, 0.6778], ["O", 0.4319, 0.07, 0.263], ["O", 0.2848, 0.2297, 0.2467], ["O", 0.7568, 0.2648, 0.559], ["Ti", 0.7437, 0.97, 0.6254], ["O", 0.7735, 0.8341, 0.573], ["O", 0.5432, 0.7462, 0.7593], ["Ti", 0.1709, 0.6269, 0.6577], ["O", 0.5256, 0.2836, 0.6011]]}, "run_times": ["r²SCAN and HSE06 on the channel's crystal in our DFT code (8 atoms): 8 s on 16 vCPUs (Intel Xeon).", "melt, quench and vibrations of the glass with PET-MAD, 6 runs (110 atoms): 1,489 to 2,947 s each on 4 vCPUs (AMD EPYC).", "r²SCAN relaxation of the glass in our DFT code, 6 runs (110 atoms): 223 to 643 s each on 16 vCPUs (Intel Xeon).", "levels of the glass in our DFT code, once with HSE06 and twice with dielectric-dependent PBE0, 6 runs (110 atoms): 568 to 1,059 s each on 16 vCPUs (Intel Xeon).", "melt and quench of the insulator on the channel with PET-MAD, 10 runs (284 atoms): 925 to 2,142 s each on 16 vCPUs (AMD EPYC, Intel Xeon).", "r²SCAN relaxation of the stack in our DFT code, 10 runs (380 atoms): 222 to 560 s each on 16 vCPUs (Intel Xeon)."]}